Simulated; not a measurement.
{"formula": "Mg2CdO3", "space_group": "P-3m1", "property": "point defect", "of": {"defect": "Mg on Cd's site"}, "method": {"name": "HSE06 supercell at one k-point, with the atoms held where r²SCAN left them after a search in PBEsol, and corrected for its size", "program": "VASP 6.6.1, with our DFT code for the band gap and the permittivities, and pydefect 0.10.1 for the correction"}, "notes": ["Charges from +2 to −2 were calculated, in a supercell of 72 atoms whose images lie 9.9 Å apart. There, at one mean-value k-point, away from Γ, VASP relaxed 15 defect structures with PBEsol, and then, with r²SCAN, the best at each charge that the defect held. A relaxation stops, often at its first step in the second functional, once it is predicted to gain under 4 meV more in the first or 8 meV in the second, and that gain is counted. One that runs out of steps may have up to 50 meV left. The size correction (after Kumagai and Oba) uses a static permittivity of 12.3 to 13.3 by axis.", "An electron that might trap itself beside it wasn't sought.", "The remaining notes are on the crystal's structure and ground state.", "The gap in r²SCAN is typically 20 to 30% too narrow, by our tests."], "caution": "Some of these results are doubtful; see the notes after them.", "structure": {"cell": {"a": 3.08, "c": 7.702}, "sites": [["Mg", "2d", "1/3", "2/3", 0.344], ["Cd", "1a", 0, 0, 0], ["O", "1b", 0, 0, 0.5], ["O", "2d", "1/3", "2/3", 0.8055]], "relaxed_in": "r²SCAN", "starting_structure": "a calculated one from the Open Quantum Materials Database"}, "values": {"stable_charges": null, "transition_levels": null}, "ground_state": {"method": "r²SCAN", "program": "our DFT code", "energy_above_hull_meV_per_atom": 53, "magnetic_order": "none"}, "notes_on_the_results": {"notes": ["VASP then ran HSE06 on three of the defect's structures and on the perfect cell, with the atoms held. Those are the states that were stable in r²SCAN or might become so, and the hybrid hasn't tested any other charge. The valence-band top is the perfect cell's highest level, moved by r²SCAN's step from its k-point to the true top, and the gap of 3.6 eV is HSE06's by our DFT code.", "Its levels in HSE06 aren't settled, since the study in r²SCAN, with self-interaction taken out, traps a hole on it, and the hybrid binds it less than that study does, and by under 0.6 eV if at all, on a structure from that study.", "Counting from the valence-band top, the study from r²SCAN's energies, in the same gap, has (+1/0) at 0.34 eV. That study's energy at a charge of +1 isn't plain r²SCAN's, whose self-interaction tends to spread a carrier. The trapped hole's energy is taken from its orbital, as calculated in the same structure without that carrier. Not all of that study's levels are settled.", "These further numbers aren't settled. By HSE06's own states, at +2, +1 and 0, (+1/0) lies 0.02 eV inside the valence band, and (+2/0) lies 0.01 eV above the valence-band top. The energy of so spread a hole depends on the cell. At its one k-point, the perfect crystal's highest filled level lies 0.08 eV below the valence-band top, and the hole gains up to 0.17 eV by exchange with itself."], "on_the_method": {"known_error": "This sort of defect wasn't checked systematically, but donors' levels deeper than 0.1 eV were 0.3 eV from measured ones on average, and anion vacancies' 0.5 eV."}}, "run_times": {"this_property": ["Our DFT code, r²SCAN single point (6 atoms, 144 k-points): 4 s on 4 vCPUs (Intel Xeon 6975P-C).", "Our DFT code, HSE06 single point with band energies (6 atoms, 144 k-points, bands at 3 k-points): 22 s on 16 vCPUs (Intel Xeon).", "Our DFT code, r²SCAN single point with band energies (6 atoms, 400 k-points, bands at 4 k-points): 8 s on 4 vCPUs (Intel Xeon).", "Our DFT code, r²SCAN DFPT Γ-point phonons, permittivity and Born charges with their ground state (6 atoms, 243 k-points, further k-points of its own for the field's response): 14 s on 16 vCPUs (AMD EPYC).", "pydefect, finite-size charge corrections, 19 runs: 2 to 3 s each on 4 vCPUs (AMD EPYC), summing to 42 s.", "Its runs, timed or not, include those on the perfect crystal, and the semilocal search for the defect's structures."]}}